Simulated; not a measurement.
{"formula": "TbMo6S8", "space_group": "R-3", "property": "relaxed structure and formation energy", "method": {"name": "r²SCAN", "program": "our DFT code", "known_error": "On compounds of trivalent lanthanides with 4f in the core in our tests, it missed measured volumes by 1.5% and five formation enthalpies by 0.1 eV per atom on average. Its competing phases and elements may have used any of our builds. Put on one zero, their energies agreed within 0.13 meV per atom in nine of ten, but about one magnetic run in fifty ended in another state."}, "notes": ["A learned potential took the relaxation's first steps, and DFT finished it. No distortion of lower symmetry was looked for, except any that an order of spins or orbitals brings, so the crystal may be unstable against one.", "The hull is built from a list of measured and predicted phases of these elements, in the same method. Most of those were relaxed by a learned potential and then loosely by DFT, which in a few left the potential's cell as it was.", "The states at the Fermi level are averaged over about 0.1 eV.", "A label such as S1 counts that element's sites, in the structure's order.", "Our list of phases has no other structure of this formula, so none was compared.", "Tb is calculated as trivalent, with its 4f electrons held in the core, so their moment and levels are left out. Its PAW file is pslibrary's, regenerated with an added f projector that was set by agreement with VASP.", "Holding 4f in the core leaves false steps in formation energy from one lanthanide to the next. The energy above the hull mostly cancels these steps. A frozen 4f shell overstates the lanthanides' contraction."], "structure": {"cell": {"a": 9.129, "c": 11.347}, "sites": [["Tb", "3a", 0, 0, 0], ["Mo", "18f", 0.0176, 0.1755, 0.4026], ["S", "6c", 0, 0, 0.239], ["S", "18f", 0.0018, 0.6224, 0.749]], "relaxed_in": "r²SCAN", "before_relaxation": {"source": "a calculated one from the Materials Project", "space_group": "R-3", "cell": {"a": 9.125, "c": 11.347}, "sites": [["Tb", "3a", 0, 0, 0], ["Mo", "18f", 0.0177, 0.1758, 0.4025], ["S", "6c", 0, 0, 0.239], ["S", "18f", 0.0021, 0.6225, 0.7492]]}}, "values": {"formation_energy_eV_per_atom": -1.069, "energy_above_hull_meV_per_atom": 0, "band_gap_eV": 0.0, "states_at_fermi_level_per_eV_per_atom": 0.38, "unenhanced_sommerfeld_coefficient_mJ_per_K2_per_mol_of_atoms": 0.88, "density_g_per_cm3": 6.03, "volume_Å3_per_atom": 18.2, "magnetic_order_without_4f_moments": "none", "dimensions_of_bonding": 3, "is_polar": false, "nearest_neighbours_Å": {"Mo–S": 2.4, "Tb–S": 2.71}, "neighbours": {"Tb": "8 S (2 at 2.71 and 6 at 3.00 Å) [TbS₈ cube]", "Mo": "5 S at 2.40 to 2.59 Å and 5 Mo (2 at 2.65, 2 at 2.69 and 1 at 3.22 Å)", "S1": "3 Mo at 2.40 Å and 1 Tb at 2.71 Å", "S2": "4 Mo at 2.44 to 2.59 Å and 1 Tb at 3.00 Å"}, "lowest_mixture_of_other_formulas": [{"formula": "MoS2", "space_group": "P6_3/mmc", "share_of_atoms": 0.65, "formation_energy_eV_per_atom": -0.977, "structure_is_from": "the Materials Project"}, {"formula": "Mo", "share_of_atoms": 0.183}, {"formula": "Tb2S3", "space_group": "Pnma", "share_of_atoms": 0.167, "formation_energy_eV_per_atom": -2.41, "structure_is_from": "the Materials Project"}], "energy_above_that_mixture_meV_per_atom": -32}, "measured": ["Measured: band gap 0 eV (Mo6PbS8 type, a metal, no gap)."], "notes_on_the_results": {"notes": ["Through its 8 S, Tb shares edges with 6 Mo, and corners with 18 Mo. Through its 5 S, Mo shares edges with 1 Tb and 5 Mo, and corners with 3 Tb and 4 Mo (Mo–S–Mo 122 to 132°).", "The formation energy is relative to hcp Tb (taken without spin, though weak 5d moments would lower that metal by about 20 meV per atom in r²SCAN with 4f frozen), bcc Mo and orthorhombic S₈.", "The relaxed crystal is itself among the listed phases, one from the Materials Project, and the Materials Project or the COD lists a sample in its space group.", "No lower state came from starting with parallel spins.", "Its Fermi level lies about 0.2 eV below a gap of about 1.0 eV, with 1 hole between them for every 15 atoms."]}, "run_times": {"relaxation_and_ground_state": ["The learned potential PET-OMat, first guess at the structure, which DFT may not use (15 atoms): 9 s on 4 vCPUs (AMD EPYC).", "Our DFT code, r²SCAN single point, 2 runs (15 atoms): 11 s (32 k-points, spin-polarised) and 14 s (128 k-points, light settings) on 4 vCPUs (AMD EPYC).", "Our DFT code, r²SCAN single point, 3 runs (15 atoms): from 7 s (128 k-points, spin-polarised, light settings) to 14 s (432 k-points) on 16 vCPUs (AMD EPYC), summing to 29 s.", "Our DFT code, r²SCAN relaxation (15 atoms, 128 k-points, 7 steps): 13 s on 16 vCPUs (AMD EPYC).", "Our DFT code, r²SCAN single point with band energies (15 atoms, 196 k-points, bands at 148 k-points): 18 s on 16 vCPUs (AMD EPYC).", "Together these used 18 vCPU-minutes."]}}